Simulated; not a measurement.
{"conductor": "Ir (fcc)", "boundary": "Σ5 (310)[001] symmetric tilt boundary", "disorientation_deg": 36.9, "guest": "P", "series": ["The resistance that guests add to the Σ5 (310)[001] symmetric tilt boundary of Ir (fcc)", "The resistance that P adds to conductors' grain boundaries"], "method": "Landauer transmission at zero bias between two semi-infinite perfect crystals, from plane-wave PAW DFT in our DFT code, in r²SCAN, PBEsol, LAK (the meta-GGA of Lebeda, Aschebrock and Kümmel) and PBEsol+SOC (with spin–orbit coupling), all on one structure. The junction's potential comes from a slab of 329 atoms, with about 15 Å or more of each crystal, k-points that span 38 Å or more, a Gaussian smearing of 0.1 eV and no search for lower electronic states. Each crystal's potential comes from a bulk run of its own. The plane waves fade out smoothly around 570 eV in r²SCAN, 330 eV in PBEsol, 570 eV in LAK and 330 eV in PBEsol+SOC. The conductance per area, G, is averaged over the electrons' energies at 300 K, with the atoms at rest, and is summed over 110 inequivalent k-points in r²SCAN, which the program refined. With G₁ and G₂ the perfect crystals' ballistic conductances, the specific resistance is 1/G − (1/G₁ + 1/G₂)/2, a formula that takes the arriving electrons' directions to be randomised. 1 fΩ m² is 10⁻¹⁵ Ω m². Those sizes and methods are of the cell with 1.07 guests per nm². The clean boundary has the same cutoffs, in its own repeat.", "structure_found_by": "The clean boundary is flat, ordered and at 0 K. 1,660 trials on interatomic potentials, ranked by the learned potential PET-MAD, proposed its forms. r²SCAN relaxed the best in a periodic bicrystal, whose boundaries are about 14 Å apart, and this is the lowest that ended soundly, or the simplest that ties with it. It was then set between two perfect crystals at r²SCAN's lattice, which were held at the offset of that bicrystal's grains, and r²SCAN relaxed the 20 Å between them again, in a slab with about 7 Å or more of each. At 1.07 guests per nm², a learned potential proposed the guest's sites, r²SCAN relaxed 6 of them, and the lowest sound one was taken. Every cell was relaxed as a bicrystal with guests at one of its two boundaries, whose grains could part and slide, and then between perfect crystals as the clean one was. The guests are an ordered array, and not a random one. The dilute guest had no moment over 0.1 μB, so no cell has spin.", "tests": "On 15 ordered grain boundaries in 11 conductors, 25 Å of each crystal in the slab changed the resistance by at most 0.5%. Relaxing a region about 10 Å thicker around each of those boundaries changed its resistance by at most 2%. As a second code, SIESTA with TBtrans repeated 200 of our smaller ordered boundaries in PBEsol, on the same structures and by the same formula. Of those, 95 had a guest, and 183 were drawn at random. It gave no result on 2 more. Our DFT code's whole resistance differed from SIESTA's by a median 1.3%, and by at most 20%. In seven null tests, in which the guest was the host's own atom in a shaken supercell, the resistance came within 1.5% of the clean boundary's, and our margin for a real change is twice that. Without the refined run, what the guests add in the main method moved by a median 0.2% of the clean boundary's resistance, and by at most 3%, in 51 cells of 19 cases. A null test at copper's coherent twin was then 3.6% off, so without that run the margin is 7% at a boundary that reflects under a tenth.", "lab_check": "We found no usable measurement of what a known amount of an impurity adds to a boundary's resistance. On elemental metals' clean boundaries this method missed its lab check, as in earlier studies, since real polycrystals resisted up to several times as much.", "the_dilute_site": {"about": "In r²SCAN, PBEsol and RPBE, on r²SCAN's structures, scaled to each method's lattice, at a fixed length and at 0 K. A negative energy favours the boundary over the guest's lowest site in the bulk. In 20 tests, twice the area moved such an energy by about 0.04 eV on average (3 to 6% of the mean size), and by 0.2 eV at most. The lab check above isn't of these energies.", "sort": "an added atom", "distance_from_the_boundary's_plane_A": 0.7, "segregation_energy_eV": {"r²SCAN": -2.36, "PBEsol": -2.26, "RPBE": -2.15}}, "by_coverage": [{"guests_per_nm2": 1.07, "guests'_spacing_along_their_rows_and_between_those_A": [9.8, 9.5], "doubts": ["Some of these results are doubtful; see the notes after them."], "results": {"r²SCAN": {"specific_resistance_fOhm_m2": 0.777, "conductance_per_fOhm_m2": 0.7899, "perfect_crystal's_ballistic_conductance_per_fOhm_m2": 2.04, "percent_of_channels_reflected": 61.4, "program's_estimate_of_the_k_sum's_error_in_the_conductance_percent": 0.9}, "PBEsol": {"specific_resistance_fOhm_m2": 0.765, "conductance_per_fOhm_m2": 0.7992, "perfect_crystal's_ballistic_conductance_per_fOhm_m2": 2.06, "percent_of_channels_reflected": 61.2, "program's_estimate_of_the_k_sum's_error_in_the_conductance_percent": 0.8}, "LAK": {"specific_resistance_fOhm_m2": 0.813, "conductance_per_fOhm_m2": 0.7634, "perfect_crystal's_ballistic_conductance_per_fOhm_m2": 2.01, "percent_of_channels_reflected": 62.1, "program's_estimate_of_the_k_sum's_error_in_the_conductance_percent": 0.8}, "PBEsol+SOC": {"specific_resistance_fOhm_m2": 0.787, "conductance_per_fOhm_m2": 0.7699, "perfect_crystal's_ballistic_conductance_per_fOhm_m2": 1.95, "percent_of_channels_reflected": 60.6, "program's_estimate_of_the_k_sum's_error_in_the_conductance_percent": 0.9}}, "clean_boundary's_specific_resistance_fOhm_m2": {"r²SCAN": 0.789, "PBEsol": 0.784, "LAK": 0.82, "PBEsol+SOC": 0.826}, "added_resistance_fOhm_m2": {"r²SCAN": -0.012, "PBEsol": -0.019, "LAK": -0.007, "PBEsol+SOC": -0.039}, "added_as_percent_of_the_clean": {"r²SCAN": -2, "PBEsol": -2, "LAK": -1, "PBEsol+SOC": -5}, "agreement": "The change is within our margin of 3% in some of the methods.", "in_r²SCAN": {"guest's_neighbours_within_1.25_times_its_shortest_bonds_A": {"Ir": [2.3, 2.3, 2.32, 2.32, 2.47, 2.47, 2.7]}, "widening_over_the_clean_boundary_A": 0.1, "grains'_slide_from_the_start_A": 0.02, "largest_change_in_a_distance_under_3.5_A_from_the_start_A": 0.04, "guest's_Bader_charge_e": 0.28}, "notes_on_the_results": {"doubts": ["In r²SCAN and PBEsol and LAK and PBEsol+SOC this cell or the clean one lacks the second, refined self-consistent run, so their difference is less sure.", "In the transmission's longer slab r²SCAN leaves a force of 0.11 eV/Å on a relaxed atom."]}}], "the_boundary": {"about": "In r²SCAN, for the clean boundary in the periodic bicrystal. A bond joins atoms within 3.28 Å. An atom is disturbed if its neighbours lie, as a root mean square, over a tenth of the shortest bond from their places in either grain.", "lattice_constants_A": [3.845, 3.845, 3.845], "energy_J_m2": 1.66, "excess_volume_A3_per_A2": 0.41, "repeat's_area_A2": 23.4, "the_boundary's_plane_is": "a glide plane", "disturbed_atoms_per_nm2": 34.2, "net_bonds_missing_per_nm2": 25.7, "shortest_distances_A": {"bicrystal": {"Ir–Ir": 2.5}, "bulk": {"Ir–Ir": 2.72}}}, "structure_at_1.07_guests_per_nm2": {"guest's_place_among_the_atoms_between_counted_from_0": 59, "repeat_in_the_plane_A": [[7.69, 6.0794, 0.0], [-7.69, 6.0794, 0.0]], "lower_crystal": {"fills_the_heights_below_A": 3.85, "vectors_A": [[-3.845, 0.0, 0.0], [0.0, -6.0794, 0.0], [1.9225, -1.8238, 0.6079]], "atoms_A": [["Ir", -2.885, 6.68, 7.194]]}, "atoms_between_A": [["Ir", 2.882, 3.64, 4.164], ["Ir", 2.882, 9.718, 4.158], ["Ir", -0.964, 3.637, 4.158], ["Ir", -0.962, 9.717, 4.158], ["Ir", -2.886, 7.899, 4.755], ["Ir", 4.802, 7.899, 4.751], ["Ir", 0.96, 1.819, 4.755], ["Ir", 0.962, 7.899, 4.751], ["Ir", -0.966, 6.072, 5.372], ["Ir", 6.73, 6.072, 5.372], ["Ir", -4.808, 6.071, 5.373], ["Ir", 2.882, 6.069, 5.381], ["Ir", 0.957, 4.248, 5.978], ["Ir", 0.961, 10.328, 5.974], ["Ir", -2.886, 4.248, 5.974], ["Ir", 4.808, 4.248, 5.978], ["Ir", 2.882, 2.41, 6.598], ["Ir", 2.882, 8.496, 6.592], ["Ir", -0.959, 2.419, 6.589], ["Ir", -0.966, 8.498, 6.589], ["Ir", -2.886, 6.684, 7.185], ["Ir", -6.73, 6.684, 7.185], ["Ir", 0.942, 6.693, 7.184], ["Ir", 4.822, 6.693, 7.184], ["Ir", 2.882, 4.86, 7.778], ["Ir", -0.96, 10.926, 7.806], ["Ir", -0.966, 4.846, 7.806], ["Ir", -4.808, 4.856, 7.808], ["Ir", 0.969, 9.115, 8.408], ["Ir", -2.895, 3.035, 8.408], ["Ir", -2.891, 9.114, 8.432], ["Ir", 0.965, 3.034, 8.432], ["Ir", 2.882, 7.292, 9.01], ["Ir", -0.97, 7.291, 9.015], ["Ir", -0.956, 1.212, 9.015], ["Ir", -4.808, 7.292, 9.055], ["Ir", 4.8, 5.47, 9.577], ["Ir", 0.964, 5.47, 9.577], ["Ir", -6.718, 5.476, 9.611], ["Ir", -2.898, 5.476, 9.611], ["Ir", 2.882, 3.655, 10.207], ["Ir", -0.955, 9.729, 10.223], ["Ir", -0.971, 3.65, 10.223], ["Ir", 2.882, 9.727, 10.244], ["Ir", 0.958, 7.88, 10.862], ["Ir", 4.806, 7.88, 10.862], ["Ir", -2.899, 7.891, 10.885], ["Ir", 0.973, 1.811, 10.885], ["Ir", -0.96, 6.099, 11.432], ["Ir", 6.724, 6.099, 11.432], ["Ir", 2.882, 6.127, 11.444], ["Ir", -4.808, 6.103, 11.489], ["Ir", 4.835, 4.268, 11.959], ["Ir", 0.929, 4.268, 11.959], ["Ir", 0.945, 10.298, 11.968], ["Ir", -2.871, 4.219, 11.968], ["Ir", -0.979, 8.517, 12.677], ["Ir", -0.947, 2.437, 12.677], ["Ir", 2.882, 8.544, 12.691], ["P", 2.882, 4.027, 13.142], ["Ir", 0.929, 6.639, 13.227], ["Ir", 4.835, 6.639, 13.227], ["Ir", -2.769, 6.47, 13.229], ["Ir", -6.846, 6.47, 13.229], ["Ir", -4.808, 7.917, 13.9], ["Ir", 0.961, 9.634, 14.413], ["Ir", -2.886, 3.554, 14.413], ["Ir", -2.759, 9.673, 14.455], ["Ir", 0.833, 3.594, 14.455], ["Ir", 2.882, 5.546, 14.893], ["Ir", -4.808, 5.426, 14.939], ["Ir", 6.732, 5.511, 14.985], ["Ir", -0.968, 5.511, 14.985], ["Ir", -2.877, 7.319, 15.634], ["Ir", 0.951, 1.239, 15.634], ["Ir", 0.964, 7.305, 15.669], ["Ir", 4.8, 7.305, 15.669], ["Ir", 2.882, 9.132, 16.185], ["Ir", -0.937, 9.15, 16.213], ["Ir", -0.989, 3.07, 16.213], ["Ir", 2.882, 3.101, 16.239], ["Ir", 0.968, 10.95, 16.771], ["Ir", -2.894, 4.87, 16.771], ["Ir", 4.807, 4.888, 16.81], ["Ir", 0.957, 4.888, 16.81], ["Ir", -0.965, 6.719, 17.401], ["Ir", 6.729, 6.719, 17.401], ["Ir", -4.808, 6.718, 17.409], ["Ir", 2.882, 6.72, 17.432], ["Ir", -2.887, 8.541, 18.05], ["Ir", 0.961, 2.461, 18.05], ["Ir", 0.967, 8.533, 18.053], ["Ir", -2.892, 2.454, 18.053], ["Ir", -4.808, 4.269, 18.626], ["Ir", -0.959, 10.357, 18.635], ["Ir", -0.967, 4.278, 18.635], ["Ir", 2.882, 4.277, 18.651], ["Ir", -2.888, 6.099, 19.217], ["Ir", -6.728, 6.099, 19.217], ["Ir", 0.972, 6.099, 19.245], ["Ir", 4.793, 6.099, 19.245], ["Ir", -0.965, 7.915, 19.842], ["Ir", -0.961, 1.836, 19.842], ["Ir", -4.808, 7.915, 19.848], ["Ir", 2.882, 7.924, 19.87], ["Ir", 0.956, 9.753, 20.467], ["Ir", -2.882, 3.674, 20.467], ["Ir", -2.884, 9.752, 20.471], ["Ir", 0.959, 3.673, 20.471], ["Ir", 2.882, 5.493, 21.081], ["Ir", -4.808, 5.478, 21.053], ["Ir", 6.729, 5.484, 21.056], ["Ir", -0.965, 5.484, 21.056], ["Ir", 0.954, 7.318, 21.682], ["Ir", 0.96, 1.233, 21.673], ["Ir", 4.81, 7.318, 21.682], ["Ir", -2.886, 7.312, 21.673], ["Ir", -0.964, 9.139, 22.28], ["Ir", -0.962, 3.059, 22.28], ["Ir", 2.882, 9.135, 22.278], ["Ir", 2.882, 3.055, 22.276], ["Ir", 4.804, 4.887, 22.897], ["Ir", -2.885, 4.885, 22.897], ["Ir", 0.96, 10.964, 22.897], ["Ir", 0.961, 4.887, 22.897], ["Ir", 2.882, 6.708, 23.5], ["Ir", -4.808, 6.705, 23.489], ["Ir", 6.729, 6.705, 23.491], ["Ir", -0.965, 6.705, 23.491]], "upper_crystal": {"fills_the_heights_above_A": 23.802, "vectors_A": [[3.845, 0.0, 0.0], [0.0, 6.0794, 0.0], [-1.9225, 1.8238, 0.6079]], "atoms_A": [["Ir", -2.885, 9.747, 20.458]]}}, "run_times": ["r²SCAN relaxation between two leads, in our DFT code (56 atoms): 14 s on one H200.", "r²SCAN relaxation of a bicrystal and its third vector, in our DFT code, 2 runs (176 to 177 atoms): 140 to 1,415 s each on 32 vCPUs (AMD EPYC 9755, Intel Xeon).", "r²SCAN relaxation between two leads, in our DFT code (225 atoms): 428 s on 32 vCPUs (AMD EPYC).", "r²SCAN transmission in our DFT code (329 atoms): 442 s on one H100.", "PBEsol transmission in our DFT code (329 atoms): 277 s on one H100.", "LAK transmission in our DFT code (329 atoms): 538 s on one H100.", "PBEsol+SOC transmission in our DFT code, 2 runs (82 to 329 atoms): 127 to 2,171 s each on one H100.", "r²SCAN transmission in our DFT code (82 atoms): 663 s on 32 vCPUs (AMD EPYC 9755).", "PBEsol transmission in our DFT code (82 atoms): 243 s on 32 vCPUs (AMD EPYC).", "LAK transmission in our DFT code (82 atoms): 2,037 s on 32 vCPUs (Intel Xeon)."]}